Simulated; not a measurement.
{"formula": "Sr2Pd3Zn6", "space_group": "P-62m", "property": "electric field gradients and quadrupole couplings", "method": {"name": "r²SCAN", "program": "our DFT code", "known_error": "In our tests on 74 crystals, 83 quadrupole couplings of various elements lay typically 10% from the measured ones, and within 25% four times in five, though small ones can be far off."}, "notes": ["The gradients are for atoms at rest. Vzz is the tensor's principal value of largest size. A coupling is the size of eQVzz/h, for the isotope's tabulated quadrupole moment Q (Stone, IAEA, INDC(NDS)-0833, 2021). A site's number counts its element's sites in the structure's order.", "The gradient at Pd is what is left of large parts that cancel. In our repeats of gradients over 0.3 × 10²¹ V/m² that passed our other checks, our DFT code's and VASP's sizes differed by over a quarter at 3 of 36 sites of Pd and 12 of 55 of Pt."], "caution": "Some of these results are doubtful; see the notes after them.", "structure": {"cell": {"a": 7.742, "c": 4.153}, "sites": [["Sr", "2c", "1/3", "2/3", 0], ["Pd", "3g", 0.3793, 0, 0.5], ["Zn", "3f", 0.1892, 0, 0], ["Zn", "3g", 0.7212, 0, 0.5]], "relaxed_in": "r²SCAN", "starting_structure": "a calculated one from the Alexandria database"}, "values": {"sites": {"Sr": {"Vzz_1e21_V_per_m2": -0.65, "asymmetry": 0.0, "isotope": "87Sr", "quadrupole_coupling_size_MHz": 4.81, "highest_NQR_line_MHz": 0.801}, "Pd": {"Vzz_1e21_V_per_m2": -6.73, "asymmetry": 0.27, "isotope": "105Pd", "quadrupole_coupling_size_MHz": 107, "highest_NQR_line_MHz": 31.8}, "Zn1": {"Vzz_1e21_V_per_m2": 4.5, "asymmetry": 0.13, "Vzz_axis": "at right angles to c", "isotope": "67Zn", "quadrupole_coupling_size_MHz": 13.3, "highest_NQR_line_MHz": 3.97}, "Zn2": {"Vzz_1e21_V_per_m2": 3.98, "asymmetry": 0.91, "Vzz_axis": "along c", "isotope": "67Zn", "quadrupole_coupling_size_MHz": 11.8, "highest_NQR_line_MHz": 3.15}}}, "ground_state": {"method": "r²SCAN", "program": "our DFT code", "energy_above_hull_meV_per_atom": 79, "magnetic_order": "none"}, "notes_on_the_results": {"notes": ["At Sr and Pd, a coarser mesh of k-points may change the gradient by up to a quarter, or by 0.04 × 10²¹ V/m² where it is small.", "Where the asymmetry is near 1, Vzz's sign and axis say little."]}, "run_times": {"this_property": ["Our DFT code, r²SCAN single point with electric field gradients (11 atoms, 1,215 k-points): 28 s on 16 vCPUs (Intel Xeon).", "Our DFT code, r²SCAN single point with electric field gradients (11 atoms, 588 k-points): 21 s on 4 vCPUs (AMD EPYC).", "Together these used 8.9 vCPU-minutes."]}}